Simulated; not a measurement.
{"formula": "C6H6N4O8", "space_group": "P-1", "property": "Bader charges", "method": {"name": "r²SCAN+rVV10, with Bader's analysis of the density", "program": "our DFT code", "known_error": "In our tests on over 100 crystals, our DFT code's and VASP's mean charges of an element differed by 0.01 e in the median, and by about 0.3 e at most, in perchlorates, where our DFT code's match a calculation with all the electrons."}, "notes": ["Sites are numbered by element in the order of the structure's list, and are given only where an element's atoms differ by 0.05 e or more.", "A Bader charge is not an oxidation state: in a salt it's usually smaller, and in an alloy it also counts how the atoms share the space.", "Our own script averages the atoms' charges, and gives any maximum of the density on a bond between two like atoms of a non-metal or metalloid to those atoms.", "The remaining notes are on the crystal's structure and ground state.", "In a crystal of molecules, the gap in r²SCAN+rVV10 was typically 35 to 45% narrower than by G₀W₀ in our tests."], "values": {"mean_charges_e": {"C": 0.9, "H": 0.15, "O": -0.78, "N": -0.02}, "charges_of_unlike_sites_e": {"C1": 0.86, "C2": 0.85, "C3": 0.87, "C4": 0.98, "C5": 0.84, "C6": 0.99, "H1": 0.14, "H2": 0.18, "H3": 0.18, "H4": 0.17, "H5": 0.11, "H6": 0.14, "O1": -1.08, "O2": -0.5, "O3": -0.47, "O4": -1.08, "O5": -1.08, "O6": -0.48, "O7": -0.47, "O8": -1.09, "N1": -0.76, "N2": -0.74, "N3": 0.73, "N4": 0.71}, "mean_basin_volumes_Å3": {"C": 5.6, "H": 5.0, "O": 14.0, "N": 7.4}}, "structure": {"cell": {"a": 6.715, "b": 7.595, "c": 8.58, "alpha": 81.52, "beta": 75.09, "gamma": 79.06}, "sites": [["C", "2i", 0.0466, 0.2728, 0.3494], ["C", "2i", 0.078, 0.54, 0.6991], ["C", "2i", 0.1634, 0.8785, 0.7687], ["C", "2i", 0.268, 0.6776, 0.4752], ["C", "2i", 0.2876, 0.6932, 0.8179], ["C", "2i", 0.4028, 0.7759, 0.5513], ["H", "2i", -0.0149, 0.432, 0.7279], ["H", "2i", 0.1476, 0.977, 0.852], ["H", "2i", 0.2076, 0.2788, 0.3464], ["H", "2i", 0.3394, 0.6907, 0.9279], ["H", "2i", 0.3406, 0.6615, 0.3481], ["H", "2i", 0.4589, 0.1904, 0.5378], ["O", "2i", 0.0629, 0.7725, 0.4886], ["O", "2i", 0.182, 0.8884, 0.1346], ["O", "2i", 0.1991, 0.2514, 0.8766], ["O", "2i", 0.2391, 0.5055, 0.5588], ["O", "2i", 0.2856, 0.9347, 0.6151], ["O", "2i", 0.325, 0.3944, 0.021], ["O", "2i", 0.364, 0.0143, 0.2493], ["O", "2i", 0.463, 0.6679, 0.6862], ["N", "2i", 0.0406, 0.1463, 0.2413], ["N", "2i", 0.1594, 0.553, 0.8376], ["N", "2i", 0.2056, 0.0065, 0.208], ["N", "2i", 0.2362, 0.3874, 0.9151]], "relaxed_in": "r²SCAN+rVV10", "starting_structure": "a measured one from the Crystallography Open Database"}, "ground_state": {"method": "r²SCAN+rVV10", "program": "our DFT code", "energy_above_hull_meV_per_atom": 562, "magnetic_order": "none"}, "run_times": {"this_property": ["Our DFT code, r²SCAN+rVV10 single point with Bader charges (48 atoms, 100 k-points): 39 s on 16 vCPUs (AMD EPYC)."]}}